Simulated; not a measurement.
{"formula": "Zn3In2Ga4", "space_group": "Fmmm", "property": "electric field gradients and quadrupole couplings", "method": {"name": "r²SCAN", "program": "dft", "known_error": "In our tests on 74 crystals, 83 quadrupole couplings of various elements lay typically 10% from the measured ones, and within 25% four times in five, though small ones can be far off."}, "notes": ["The gradients are for atoms at rest. Vzz is the tensor's principal value of largest size. A coupling is the size of eQVzz/h, for the isotope's tabulated quadrupole moment Q (Stone, IAEA, INDC(NDS)-0833, 2021). A site's number counts its element's sites in the structure's order.", "Spin–orbit coupling is left out, which can move the gradients at and beside In. In our tests it moved some heavy elements' by next to nothing, and Bi's in Bi₂Se₃ by over half."], "caution": "Some of these results are doubtful; see the notes after them.", "values": {"sites": {"Zn1": {"Vzz_1e21_V_per_m2": 2.48, "asymmetry": 0.28, "isotope": "67Zn", "quadrupole_coupling_size_MHz": 7.32, "highest_NQR_line_MHz": 2.16}, "Zn2": {"Vzz_1e21_V_per_m2": 6.58, "asymmetry": 0.81, "isotope": "67Zn", "quadrupole_coupling_size_MHz": 19.4, "highest_NQR_line_MHz": 5.3}, "In": {"Vzz_1e21_V_per_m2": 4.53, "asymmetry": 0.24, "isotope": "115In", "quadrupole_coupling_size_MHz": 84.6, "highest_NQR_line_MHz": 14.0}, "Ga": {"Vzz_1e21_V_per_m2": -4.18, "asymmetry": 0.7, "Vzz_axis": "at 55° to its shortest bond (to Ga)", "isotope": "69Ga", "quadrupole_coupling_size_MHz": 17.3, "highest_NQR_line_MHz": 9.32}}}, "structure": {"cell": {"a": 4.84, "b": 11.873, "c": 11.969}, "sites": [["Zn", "4a", 0, 0, 0], ["Zn", "8e", 0.25, 0.25, 0], ["In", "8i", 0, 0, 0.3676], ["Ga", "16m", 0, 0.1624, 0.1803]], "relaxed_in": "r²SCAN", "starting_structure": "a calculated one from the Alexandria database"}, "ground_state": {"method": "r²SCAN", "program": "dft", "energy_above_hull_meV_per_atom": 125, "magnetic_order": "none"}, "notes_on_the_results": {"notes": ["By Löwdin's projections, Ga's p orbital along the axis of Vzz holds 0.88 electrons, and the two across it 0.66 each on average. These counts move charge from anions to cations, so they compare only between sites with like neighbours, and to about 0.03 electron. In our tests such counts followed large changes of a gradient, but not always those of about 10%.", "At Zn1, Zn2 and In, a coarser mesh of k-points may change the gradient by up to a quarter, or by 0.04 × 10²¹ V/m² where it is small.", "Where the asymmetry is near 1, Vzz's sign and axis say little."]}, "run_times": {"this_property": ["r²SCAN single point with electric field gradients, 2 runs (9 atoms): 15 s (1,215 k-points) and 22 s (2,592 k-points) on 16 vCPUs (AMD EPYC).", "r²SCAN single point (9 atoms, 500 k-points): 36 s on 4 vCPUs (AMD EPYC).", "Together these used 12 vCPU-minutes."]}}